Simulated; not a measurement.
{"fragment": "W(CO)4", "formula": "WC4O4", "face": "tetragonal WSi₂(112)", "about": "Part of a network of reactions for the thermal atomic layer deposition of WSi2 on itself. The slab was cut from the crystal at rev-vdW-DF2's lattice (a = 3.226, c = 7.858 Å), and is 8.4 Å thick, with its lowest 57% of atoms held and Si outermost. In rev-vdW-DF2 it had the lowest surface energy of 19 endings of 9 low-index faces that aren't polar, each in its smallest cell, at chemical potentials midway between those of the film's equilibria with its two neighbouring solids. In rev-vdW-DF2's tests of this slab with Cl, CO and an adatom, a finer k-mesh than the energies' moved an energy of adsorption by up to 0.005 eV (0.3%), a wider cell (where the site was the same) by 0.04 eV (2.4%), and more held layers by 0.09 eV (5.5%), where the percentages are of those energies' mean size. Its outer atoms shift off their symmetric places, in patterns that lie within 0.02 eV a cell of one another. The film is taken to be this form of the crystal, though it may grow in another, or be amorphous.", "method": "Plane-wave PAW DFT. rev-vdW-DF2 made the structures and vibrations, from starts that learned potentials proposed, and r²SCAN+rVV10, optB88-vdW and RPBE are single points on those structures. optB88-vdW is close kin to rev-vdW-DF2, so their agreement shows little, and RPBE has no dispersion, so it binds large fragments too weakly. A star marks what is adsorbed. Each fragment is alone in its cell on a clean face, where a film that grows is crowded and rough. Energies are electronic, with no zero-point energy unless they say so. The slab is W24Si60, with its lowest 48 atoms held, in a cell of 1.24 nm² by 25 Å, with a dipole correction. Its k-mesh is 2×2 shifted for structures and 3×3 for energies, which are extrapolated from a Gaussian smearing of 0.2 eV. Each energy had a search for lower electronic states. rev-vdW-DF2's also tested for a magnet, and the other methods have spin only where it found one. Free molecules and solids were relaxed in rev-vdW-DF2 too, in cells and meshes of their own, and each method has one cutoff for them and the slab. Atoms count as bonded within 1.22 times the sum of their covalent radii plus 0.1 Å, and hollows of different stacking aren't told apart. Wavenumbers are with the slab held still, so by the reduced mass the stretch of a bond to one of its atoms is too low, by up to about half where that atom is much the lighter.", "search": "The learned potential PET-MAD relaxed 112 starts, which were made by docking it at random sites. It then tried 96 changes to the lowest. Another learned potential relaxed 144 more starts. DFT relaxed 3 of the proposed structures.", "known_errors": ["Against 9 binding energies of H, O and small molecules on Ru, Rh and Ir, derived from measurements, the mean absolute error was 0.33 eV (29% of the mean size) in rev-vdW-DF2, 0.49 (43%) in r²SCAN+rVV10, 0.33 (29%) in optB88-vdW and 0.29 (25%) in RPBE. In rev-vdW-DF2, all of them were too strong. RPBE's error is mostly that of NH₃ and two alkanes, which it binds too weakly or not at all. In rev-vdW-DF2, 7 differences between them of over 0.2 eV (0.61 on average) were 25% off, and 100% had the right sign. So rev-vdW-DF2 missed our pass mark (0.2 eV and 25%, with differences under 50% off and 85% right in sign). Trends between faces are barely tested. No measured case had a halogen, a precursor or a large ligand, or was on Mo or a compound.", "In all 26 whole reactions that were checked against tabulated enthalpies (of metal halides, carbonyls and RuO₄), all four methods put the way from the gaseous precursor to the film too far uphill, by a mean 1.6 to 1.9 eV a molecule (47% to 57% of the mean size). Their spread doesn't show this error, and how it's shared among the steps is unknown.", "A random 75 early fragments were searched again, about three times as hard and from another seed. In rev-vdW-DF2 that found a state over 0.1 eV lower (3% of a mean formation energy) in 6 of them, by at most 0.8 eV. The larger ones among them had had about 50 to 65 starts on PET-MAD, where later ones have 112."], "first_starts_that_became_something_else_on_PET-MAD": {"W(CO)3* + CO*": 6, "WOC(CO)3*": 2, "WC(CO)3* + O*": 1, "W(CCO)(CO)2* + O*": 1}, "formation_energy_eV": {"reaction": "W(solid) + 4 CH4(g) + 4 H2O(g) → W(CO)4* + 12 H2(g)", "rev-vdW-DF2": 6.12, "r²SCAN+rVV10": 7.08, "optB88-vdW": 5.81, "RPBE": 7.67, "range": "1.86 eV, 28% of their mean size (1.27 eV without RPBE)", "signs": "agree"}, "in_rev-vdW-DF2": {"bonded": "W to 5 Si and 1 W; C to 2 Si and 1 W; O to 1 Si", "bonds_to_the_slab_Å": {"W1–Si(s)": [2.73, 2.76, 2.79, 2.87, 2.87], "W1–W(s)": [3.18], "C6–Si(s)": [1.89, 2.2], "C6–W(s)": [2.12], "O7–Si(s)": [1.73]}, "own_bonds_Å": {"W1–C2": 2.0, "C2–O3": 1.16, "W1–C4": 2.01, "C4–O5": 1.16, "W1–C6": 2.33, "C6–O7": 1.4, "W1–C8": 2.0, "C8–O9": 1.16}, "bader_charge_e": -1.81, "bader_charges_e": {"W1": 1.14, "C2": 0.82, "O3": -1.09, "C4": 0.81, "O5": -1.1, "C6": -0.75, "O7": -1.26, "C8": 0.72, "O9": -1.1}, "work_function_eV": {"clean": 4.63, "with_it": 4.93}, "d_band_centre_of_the_bonded_atoms_when_clean_eV": -0.31, "largest_move_of_a_slab_atom_Å": 0.36, "poses_and_their_eV_above_it_on_the_structures_mesh": [["W to 5 Si and 1 W; C to 2 Si and 1 W; O to 1 Si", 0.0], ["W to 3 Si and 1 W", 0.3]], "structure_Å": "W1 0.00 0.00 0.97; C2 1.09 -0.95 2.35; O3 1.73 -1.45 3.18; C4 -0.13 1.60 2.19; O5 -0.19 2.48 2.93; C6 2.20 0.64 0.54; O7 3.23 0.89 1.44; C8 -1.51 -0.69 2.08; O9 -2.31 -1.13 2.81; Si(s) -0.15 0.11 -1.76; W(s) 2.28 -0.64 -1.16; Si(s) -1.77 -1.59 -0.49; Si(s) 1.42 2.02 -0.49; Si(s) -2.52 0.99 0.00; Si(s) 0.84 -2.43 -0.04; Si(s) 4.36 0.75 0.15"}, "run_times": ["a search for a fragment's poses with the learned potential PET-MAD (93 atoms): 896 s on 16 vCPUs (AMD EPYC).", "relaxations with a learned potential, and not DFT (93 atoms): 41 s on one shared H100.", "rev-vdW-DF2 relaxation of a slab, 4 runs (84 to 93 atoms): 26 to 271 s each on 16 vCPUs (AMD EPYC).", "rev-vdW-DF2 single point on a slab, with a search for lower electronic states, 3 runs (84 to 93 atoms): 16 to 321 s each on 16 vCPUs (AMD EPYC).", "r²SCAN+rVV10 single point on a slab, with a search for lower electronic states, 2 runs (84 to 93 atoms): 82 to 128 s each on 16 vCPUs (AMD EPYC).", "optB88-vdW single point on a slab, with a search for lower electronic states, 2 runs (84 to 93 atoms): 29 to 49 s each on 16 vCPUs (AMD EPYC).", "RPBE single point on a slab, with a search for lower electronic states, 2 runs (84 to 93 atoms): 19 to 44 s each on 16 vCPUs (AMD EPYC).", "rev-vdW-DF2 force constants of an adsorbate by finite differences in the DFT code, 2 runs (93 atoms): 294 to 408 s each on 16 vCPUs (AMD EPYC)."]}